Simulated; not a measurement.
{"formula": "BaMg2Pt3", "space_group": "P6/mmm", "property": "electric field gradients and quadrupole couplings", "method": {"name": "r²SCAN", "program": "dft", "known_error": "These runs use's own PAW data, which differ from the ground state's."}, "notes": ["The gradients are for atoms at rest. Vzz is the tensor's principal value of largest size. A coupling is the size of eQVzz/h, for the isotope's tabulated quadrupole moment Q (Stone, IAEA, INDC(NDS)-0833, 2021).", "Spin–orbit coupling is left out, which can move the gradients at and beside Pt. In our tests it moved some heavy elements' by next to nothing, and Bi's in Bi₂Se₃ by over half.", "We haven't compared a gradient at Pt with measurement, so the known error doesn't cover it."], "caution": "Some of these results are doubtful; see the notes after them.", "values": {"sites": {"Ba": {"Vzz_1e21_V_per_m2": 0.71, "asymmetry": 0.0, "isotope": "137Ba", "quadrupole_coupling_size_MHz": 4.02, "highest_NQR_line_MHz": 2.01}, "Mg": {"Vzz_1e21_V_per_m2": -2.57, "asymmetry": 0.0, "isotope": "25Mg", "quadrupole_coupling_size_MHz": 12.4, "highest_NQR_line_MHz": 3.71}, "Pt": {"Vzz_1e21_V_per_m2": -25.1, "asymmetry": 0.48, "Vzz_axis": "at right angles to c"}}}, "structure": {"cell": {"a": 5.796, "c": 4.152}, "sites": [["Ba", "1a", 0, 0, 0], ["Mg", "2c", "1/3", "2/3", 0], ["Pt", "3g", 0.5, 0, 0.5]], "relaxed_in": "r²SCAN", "starting_structure": "a calculated one from the Alexandria database"}, "ground_state": {"method": "r²SCAN", "program": "dft", "energy_above_hull_meV_per_atom": 98, "magnetic_order": "none"}, "notes_on_the_results": {"notes": ["By Löwdin's projections in the DFT code, Pt's d orbitals hold 9.28 electrons, and dxy + dx²−y² − (dxz + dyz)/2 − dz² is +0.12, with z along the axis of Vzz. These counts move charge from anions to cations, so they compare only between sites with like neighbours, and to about 0.03 electron. A positive imbalance makes Vzz more positive, but uneven p orbitals, which aren't counted, often outweigh it.", "The gradient at Pt is what is left of large parts that cancel.", "At Ba and Mg, a coarser mesh of k-points may change the gradient by up to a quarter, or by 0.04 × 10²¹ V/m² where it is small."]}, "run_times": {"this_property": ["r²SCAN single point with electric field gradients (6 atoms, 3,920 k-points): 72 s on 4 vCPUs (Intel Xeon).", "r²SCAN single point with electric field gradients on a coarser k-mesh as a check (6 atoms, 1,815 k-points): 45 s on 4 vCPUs (Intel Xeon).", "r²SCAN single point (6 atoms, 972 k-points): 9 s on 4 vCPUs (AMD EPYC).", "Together these used 8.4 vCPU-minutes."]}}